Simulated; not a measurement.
{"formula": "ZrTe5", "space_group": "Cm", "property": "large polarons", "method": {"name": "r²SCAN+rVV10, by Fröhlich's model and Feynman's solution of it, from the band masses, the Born charges and the vibrations at Γ, with the response to a field in r²SCAN", "program": "dft", "known_error": "In our tests on six simple semiconductors and halides, the electrons' coupling lay within 20% of the value that follows from measurements in five (listed by Devreese, arXiv:cond-mat/0004497) and was half of it in CuCl (whose measured phonon we took from memory), and holes, edges of d or f bands and compounds of Pb, Bi or Po weren't tested."}, "notes": ["Spin–orbit coupling is left out. Where an edge is made of the levels of Te, other than s levels, it can change that carrier's mass severalfold, and the other values change with the mass.", "Masses are in electron masses, at the polar phonons' energy from each band edge, and α is the Fröhlich coupling. The model leaves out short-range forces, which can trap a carrier whatever its α.", "Here k is in the reciprocal vectors of the cell that is given.", "The remaining notes are on the crystal's structure and ground state.", "With spin–orbit coupling a gap in r²SCAN+rVV10 is usually too narrow, so it needn't be nearer the real one than the gap without."], "caution": "Some of these results are doubtful; see the notes after them.", "structure": {"cell": {"a": 13.897, "b": 3.998, "c": 8.904, "beta": 127.44}, "sites": [["Zr", "2a", 0, 0, 0], ["Te", "2a", 0.0572, 0, 0.7295], ["Te", "2a", 0.3664, 0, 0.681], ["Te", "2a", 0.5167, 0, 0.2618], ["Te", "2a", 0.6951, 0, 0.191], ["Te", "2a", 0.7523, 0, 0.9094]], "relaxed_in": "r²SCAN+rVV10", "starting_structure": "a calculated one from the Alexandria database"}, "values": {"electron_frohlich_coupling": null, "electron_polaron_binding_meV": null, "electron_polaron_mass_m_e": null, "hole_frohlich_coupling": null, "hole_polaron_binding_meV": null, "hole_polaron_mass_m_e": null, "mean_longitudinal_polar_phonon_meV": null}, "ground_state": {"method": "r²SCAN+rVV10", "program": "dft", "energy_above_hull_meV_per_atom": 41, "magnetic_order": "none"}, "notes_on_the_results": {"notes": ["A polar vibration is so soft that the coupling depends on small errors in the forces. The lowest polar one lies at 30 cm⁻¹, and its kinetic energy is 94% Te. Adding (2.5 meV)² to the square of each vibration's energy changes the coupling by more than our limit of 8%.", "ε∞ is 21.57 and ε₀ is 79.0, and 1/ε∞ − 1/ε₀, as a mean over directions, is 0.0321. The longitudinal polar modes that screen most lie between 5 and 21 meV. One mean stands for them only roughly. Of all this, only ε∞ counts as a value.", "Electrons, at the zone-boundary point k = (1, 0, 0): the conductivity mass is 0.15, and α uses ⟨√m⟩² = 0.18. Summed over the polar modes, α is 0.56, and with a mean phonon of 9 meV the length √(ħ/2mω) is 48.2 Å. The polaron is bound by 5.3 meV, and its mass is 0.16. With the band's anisotropy, the coupling is taken to add to the polaron's mass as α = 0.66 would in a round band. By direction and band, the masses run from about 0.092 to 0.92 or more, so one mass stands for them only roughly. Another valley at a point near k = (0.6, 0.15, 0.19), 0.11 eV further from the gap, is left out. None of these numbers for the electrons counts as a value, since they rest on that soft vibration.", "Holes, at a point near k = (0.01, 0.08, 0.34): the conductivity mass is 0.33, and α uses ⟨√m⟩² = 0.50. Summed over the polar modes, α is 1.01, and with a mean phonon of 9 meV the length √(ħ/2mω) is 28.6 Å. The polaron is bound by 9.4 meV, and its mass is 0.43. With the band's anisotropy, the coupling is taken to add to the polaron's mass as α = 1.36 would in a round band. By direction and band, the masses run from about 0.14 to 5.3 or more, so one mass stands for them only roughly. None of these numbers for the holes counts as a value, since they rest on that soft vibration, and since in r²SCAN+rVV10 another valley at a point near k = (1, 0.01, −0.5), or a flat stretch of the band, lies within 0.05 eV of their edge, and the model leaves that out.", "With so narrow a calculated gap, ε∞ and a light band's mass can be far off, and the polarons' values with them.", "The remaining notes are on the crystal's structure and ground state.", "The crystal lies 41 meV per atom above another structure of this formula, one from the Materials Project in space group Cmcm.", "In r²SCAN+rVV10, a gap as narrow as this crystal's is often half the real one, or less."]}, "run_times": {"this_property": ["r²SCAN+rVV10 finite-difference Γ-point phonons with their ground state, 2 runs (6 atoms): 1.7 min (225 k-points) and 6.0 min (800 k-points) on 16 vCPUs (AMD EPYC).", "r²SCAN DFPT permittivity and Born charges with their ground state (6 atoms, 225 k-points, 450-point k-mesh for the density and further k-points of its own for the field's response): 77 s on 16 vCPUs (AMD EPYC).", "r²SCAN+rVV10 single point with band energies, 2 runs (6 atoms, 135 k-points): 11 s (bands at 105 k-points) and 20 s (bands at 393 k-points) on 16 vCPUs (AMD EPYC).", "r²SCAN+rVV10 single point with band energies, 5 runs (6 atoms, 135 k-points): from 12 s to 15 s (both of those: bands at 15 k-points) on 4 vCPUs (AMD EPYC), summing to 69 s.", "Together these used 2.6 vCPU-hours."]}}